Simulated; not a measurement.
{"formula": "Ti5Si3C", "space_group": "P6_3/mcm", "property": "relaxed structure and formation energy", "method": {"name": "r²SCAN", "program": "dft", "known_error": "On alloys and other crystals with few anions or none in our tests, it missed measured formation enthalpies by 0.05 eV per atom and volumes by 1.5% on average. Its competing phases and elements may have used one too. Put on one zero, their energies agreed within 0.13 meV per atom in nine of ten, but about one magnetic run in fifty ended in another state."}, "notes": ["A learned potential took the relaxation's first steps, and DFT finished it. No distortion of lower symmetry was looked for, except any that an order of spins or orbitals brings, so the crystal may be unstable against one.", "The hull is built from a list of measured and predicted phases of these elements, in the same method. Most of those were relaxed by a learned potential and then loosely by DFT, which in a few left the potential's cell as it was.", "In our tests the cohesive energies of 22 transition metals missed by 0.4 eV per atom on average, and a compound carries its elements' errors in proportion.", "The states at the Fermi level are averaged over about 0.1 eV.", "A label such as Ti1 counts that element's sites, in the structure's order.", "The formation energy is relative to ω-Ti (lower in r²SCAN than its usual form), diamond Si and graphite.", "Our list of phases has no other structure of this formula, so none was compared.", "The relaxed crystal is itself among the listed phases, one from the Materials Project."], "values": {"formation_energy_eV_per_atom": -0.871, "energy_above_hull_meV_per_atom": 0, "cohesive_energy_eV_per_atom": 5.88, "band_gap_eV": 0.0, "states_at_fermi_level_per_eV_per_atom": 0.57, "unenhanced_sommerfeld_coefficient_mJ_per_K2_per_mol_of_atoms": 1.33, "density_g_per_cm3": 4.5, "volume_Å3_per_atom": 13.77, "magnetic_order": "none", "dimensions_of_bonding": 3, "is_polar": false, "nearest_neighbours_Å": {"Ti–C": 2.15, "Ti–Ti": 2.58, "Ti–Si": 2.6}, "neighbours": {"Ti1": "8 Ti (2 at 2.58 and 6 at 3.21 Å) and 6 Si at 2.60 Å", "Ti2": "2 C at 2.15 Å (74° apart), 5 Si (2 at 2.63, 1 at 2.70 and 2 at 2.89 Å) and 10 Ti (2 at 2.98, 4 at 3.10 and 4 at 3.21 Å)", "Si": "9 Ti at 2.60 to 2.89 Å and 2 Si at 2.93 Å", "C": "6 Ti at 2.15 Å [CTi₆ octahedron]"}, "lowest_mixture_of_other_formulas": [{"formula": "Ti15Si9C", "space_group": "P6_3mc", "share_of_atoms": 0.362, "formation_energy_eV_per_atom": -0.85, "structure_is_by_analogy": true}, {"formula": "Ti5Si4", "space_group": "P4_12_12", "share_of_atoms": 0.348, "formation_energy_eV_per_atom": -0.819, "structure_is_from": "the Materials Project"}, {"formula": "Ti3SiC2", "space_group": "P6_3/mmc", "share_of_atoms": 0.29, "formation_energy_eV_per_atom": -0.928, "structure_is_from": "the Materials Project"}], "energy_above_that_mixture_meV_per_atom": -9}, "structure": {"cell": {"a": 7.448, "c": 5.16}, "sites": [["Ti", "4d", "1/3", "2/3", 0], ["Ti", "6g", 0.2312, 0, 0.25], ["Si", "6g", 0.5932, 0, 0.25], ["C", "2b", 0, 0, 0]], "relaxed_in": "r²SCAN", "before_relaxation": {"source": "a calculated one from the Materials Project", "space_group": "P6_3/mcm", "cell": {"a": 7.454, "c": 5.156}, "sites": [["Ti", "4d", "1/3", "2/3", 0], ["Ti", "6g", 0.2323, 0, 0.25], ["Si", "6g", 0.5935, 0, 0.25], ["C", "2b", 0, 0, 0]]}}, "notes_on_the_results": {"notes": ["No lower state came from starting with parallel or opposed spins."]}, "run_times": {"relaxation_and_ground_state": ["The learned potential PET-MAD, first guess at the structure, which DFT may not use (18 atoms): 14 s on 4 vCPUs (AMD EPYC).", "r²SCAN single point, 10 runs (18 atoms): from 8 s (175 k-points, light settings) to 43 s (490 k-points) on 4 vCPUs, summing to 3.5 min.", "r²SCAN single point, 2 runs (spin-polarised, light settings): 7 s (18 atoms, 175 k-points) and 43 s (36 atoms, 100 k-points) on 16 vCPUs (AMD EPYC).", "r²SCAN single point (36 atoms, 126 k-points, spin-polarised, light settings): 4 s on one H100 GPU.", "r²SCAN relaxation, 2 runs (18 atoms, 5 steps): 17 s (175 k-points) and 23 s (490 k-points) on 4 vCPUs.", "r²SCAN single point with band energies (18 atoms, 216 k-points, bands at 104 k-points): 29 s on 4 vCPUs (Intel Xeon 6975P-C).", "Together these used 33 vCPU-minutes and 4 s of an H100."]}}